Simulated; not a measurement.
{"material": "Ce(001) on O-ended PdCoO₂(0001) (delafossite structure)", "family": "metal films on ceramics with which they would react", "design": {"metal": "Ce(001)", "substrate": "PdCoO2(0001):O"}, "interface": "Ce(001) on O-ended PdCoO₂(0001) (delafossite structure)", "metal_structure": "fcc", "model": "A clean film on a clean face, at 0 K. It is strained to a common cell with at least six of its atoms to a layer, and never to a smaller one or a multiple of that, even where the two lattices match, so it usually meets the face at many different sites. The work of adhesion is the work to part them, or twice the metal's surface energy if that is less. The contact angle follows from it by the Young–Dupré equation.", "method": "r²SCAN+rVV10 with PAW at 450 eV, in the DFT code. The learned potential PET-MAD searched for the face's reconstruction and the film's placing, and DFT relaxed the lowest that it found, with the ceramic's lower half held and the film's outer layers rigid. There is no dipole correction. Each material's crystal and surface energy, and an insulator's band edges, were calculated once beforehand, and aren't among this design's timed runs.", "check_against_measurements": {"summary": "This method failed its check. On 45 pairs that would react, changes in the work of adhesion were 1.3 J/m² from those of liquid drops, mostly read at second hand, where 0.45 was allowed and predicting none gives 0.94. Under half of the large changes had the right sign. The drops' works were divided by 0.78, for temperature. A real drop lies on the products of its reaction, while this film lies on the unreacted crystal. The angle was not scored, and the height and any barrier are unchecked.", "properties": {}}, "warnings": ["This face's ending names its highest atoms, or an ionic crystal's highest cation, which needn't make up its whole outer plane."], "caution": "Some of these results are doubtful; see the notes after them.", "work_of_adhesion_J_per_m2": 2.92, "work_to_part_J_per_m2": 5.34, "work_to_part_before_sides_relax_J_per_m2": 6.2, "work_to_part_by_PET_MAD_J_per_m2": 4.84, "given_back_as_sides_relax_J_per_m2": {"film": 0.19, "ceramic": 0.67}, "contact_angle_degrees": 0, "metal_surface_energy_J_per_m2": 1.46, "ceramic_surface_energy_mean_of_both_faces_J_per_m2": 2.5, "first_layer_above_highest_ceramic_atom_angstrom": 1.83, "first_layer_to_nearest_ceramic_atom": {"Ce–Pd": {"least_angstrom": 5.84, "mean_angstrom": 5.95, "film_atoms": 7, "film_atoms_near_the_least": 7, "near_means_within_angstrom": 0.35}, "Ce–O": {"least_angstrom": 2.26, "mean_angstrom": 2.29, "film_atoms": 7, "film_atoms_near_the_least": 7, "near_means_within_angstrom": 0.35}, "Ce–Co": {"least_angstrom": 2.98, "mean_angstrom": 3.07, "film_atoms": 7, "film_atoms_near_the_least": 7, "near_means_within_angstrom": 0.35}}, "in_the_top_angstrom_of_a_cell_of_the_bare_face": "1 O and 1 Co", "area_angstrom2": 75.4, "film_principal_strains": [0.0547, -0.0431], "angle_as_laid_between_film_shortest_in_plane_bond_and_face_shortest_repeat_degrees": 12.2, "k_mesh": [5, 2, 1], "crystals": ["PdCoO₂ is indexed in R-3m, with a = 2.814 Å, c = 17.721 Å, as DFT relaxed it. It started from the Materials Project's entry mp-18919, which PET-MAD relaxed first."], "structure_relaxed_by_PET_MAD": {"cell_angstrom": [[0.0, 4.873, 0.0], [-15.475, -2.437, 0.0], [0.0, 0.0, 29.675]], "elements": ["Pd", "Pd", "Pd", "Pd", "Pd", "Pd", "Pd", "Pd", "Pd", "Pd", "Pd", "O", "O", "O", "O", "O", "O", "O", "O", "O", "O", "O", "Co", "Co", "Co", "Co", "Co", "Co", "Co", "Co", "Co", "Co", "Co", "O", "O", "O", "O", "O", "O", "O", "O", "O", "O", "O", "Pd", "Pd", "Pd", "Pd", "Pd", "Pd", "Pd", "Pd", "Pd", "Pd", "Pd", "O", "O", "O", "O", "O", "O", "O", "O", "O", "O", "O", "Co", "Co", "Co", "Co", "Co", "Co", "Co", "Co", "Co", "Co", "Co", "O", "O", "O", "O", "O", "O", "O", "O", "O", "O", "O", "Ce", "Ce", "Ce", "Ce", "Ce", "Ce", "Ce", "Ce", "Ce", "Ce", "Ce", "Ce", "Ce", "Ce", "Ce", "Ce", "Ce", "Ce", "Ce", "Ce", "Ce", "Ce", "Ce", "Ce", "Ce", "Ce", "Ce", "Ce"], "positions_angstrom": [[-12.659, 0.816, 5.5], [-9.845, 0.816, 5.5], [-11.252, -1.62, 5.5], [-7.032, 0.816, 5.5], [-8.438, 3.253, 5.5], [-4.218, 0.816, 5.5], [-5.625, 3.253, 5.5], [-1.404, 0.816, 5.5], [-2.811, 3.253, 5.5], [-14.066, -1.62, 5.5], [-15.473, 0.816, 5.5], [-12.661, 0.813, 7.548], [-9.847, 0.813, 7.548], [-11.254, -1.624, 7.548], [-7.034, 0.813, 7.548], [-8.441, 3.249, 7.548], [-4.22, 0.813, 7.548], [-5.627, 3.249, 7.548], [-1.406, 0.813, 7.548], [-2.813, 3.249, 7.548], [-14.068, -1.624, 7.548], [-15.475, 0.813, 7.548], [-14.068, 0.0, 8.507], [-11.254, 0.0, 8.507], [-12.661, 2.437, 8.507], [-8.441, 0.0, 8.507], [-9.848, 2.437, 8.507], [-5.627, 0.0, 8.507], [-7.034, 2.437, 8.507], [-2.813, 0.0, 8.507], [-4.22, 2.437, 8.507], [-15.475, -2.436, 8.507], [-1.406, 2.437, 8.507], [-14.068, 1.624, 9.472], [-11.255, 1.624, 9.472], [-12.662, -0.812, 9.472], [-8.441, 1.624, 9.472], [-9.848, -0.812, 9.472], [-5.627, 1.624, 9.472], [-7.034, -0.812, 9.472], [-2.814, 1.624, 9.472], [-4.22, 4.061, 9.472], [0.0, 1.624, 9.472], [-1.407, 4.061, 9.472], [-14.081, 1.62, 11.463], [-11.26, 1.62, 11.459], [-12.669, -0.821, 11.46], [-8.448, 1.623, 11.464], [-9.855, -0.816, 11.463], [-5.636, 1.618, 11.461], [-7.045, -0.814, 11.463], [-2.819, 1.624, 11.466], [-4.224, 4.055, 11.461], [-0.01, 1.626, 11.469], [-1.414, 4.062, 11.468], [-14.101, 1.614, 13.478], [-11.259, 1.616, 13.472], [-12.675, -0.83, 13.471], [-8.461, 1.626, 13.488], [-9.86, -0.814, 13.483], [-5.65, 1.611, 13.474], [-7.064, -0.814, 13.481], [-2.819, 1.63, 13.49], [-4.225, 4.048, 13.473], [-15.504, -0.803, 13.498], [-1.423, 4.066, 13.5], [-12.673, 0.8, 14.404], [-9.863, 0.809, 14.413], [-11.267, -1.636, 14.417], [-7.059, 0.808, 14.424], [-8.462, 3.25, 14.418], [-4.234, 0.804, 14.411], [-5.647, 3.24, 14.409], [-1.427, 0.821, 14.432], [-2.83, 3.248, 14.427], [-14.092, -1.632, 14.416], [-15.498, 0.817, 14.435], [-14.022, -0.021, 15.506], [-11.294, -0.011, 15.513], [-12.699, 2.39, 15.456], [-8.479, 0.031, 15.543], [-9.857, 2.46, 15.512], [-5.629, -0.038, 15.454], [-7.014, 2.44, 15.528], [-2.834, 0.022, 15.516], [-4.292, 2.406, 15.51], [-15.494, -2.406, 15.549], [-1.435, 2.483, 15.574], [-8.065, 3.515, 17.336], [-5.755, 6.122, 17.273], [-12.48, 3.702, 17.258], [-10.11, 5.973, 17.319], [-16.835, 3.492, 17.371], [-14.825, 5.961, 17.328], [-18.849, 5.993, 17.318], [-7.492, 6.599, 19.413], [-5.288, 4.184, 19.415], [-11.957, 6.628, 19.413], [-9.786, 4.187, 19.434], [-16.361, 6.642, 19.514], [-14.143, 4.16, 19.43], [-18.625, 4.185, 19.446], [-7.808, 4.011, 21.864], [-5.597, 6.447, 21.864], [-12.229, 4.011, 21.864], [-10.018, 6.447, 21.864], [-16.651, 4.011, 21.864], [-14.44, 6.447, 21.864], [-18.862, 6.447, 21.864], [-7.808, 6.447, 24.175], [-5.597, 4.01, 24.175], [-12.229, 6.447, 24.175], [-10.018, 4.01, 24.175], [-16.651, 6.447, 24.175], [-14.44, 4.01, 24.175], [-18.862, 4.01, 24.175]]}, "structure_relaxed_by_DFT": {"cell_angstrom": [[0.0, 4.873, 0.0], [-15.475, -2.437, 0.0], [0.0, 0.0, 29.675]], "elements": ["Pd", "Pd", "Pd", "Pd", "Pd", "Pd", "Pd", "Pd", "Pd", "Pd", "Pd", "O", "O", "O", "O", "O", "O", "O", "O", "O", "O", "O", "Co", "Co", "Co", "Co", "Co", "Co", "Co", "Co", "Co", "Co", "Co", "O", "O", "O", "O", "O", "O", "O", "O", "O", "O", "O", "Pd", "Pd", "Pd", "Pd", "Pd", "Pd", "Pd", "Pd", "Pd", "Pd", "Pd", "O", "O", "O", "O", "O", "O", "O", "O", "O", "O", "O", "Co", "Co", "Co", "Co", "Co", "Co", "Co", "Co", "Co", "Co", "Co", "O", "O", "O", "O", "O", "O", "O", "O", "O", "O", "O", "Ce", "Ce", "Ce", "Ce", "Ce", "Ce", "Ce", "Ce", "Ce", "Ce", "Ce", "Ce", "Ce", "Ce", "Ce", "Ce", "Ce", "Ce", "Ce", "Ce", "Ce", "Ce", "Ce", "Ce", "Ce", "Ce", "Ce", "Ce"], "positions_angstrom": [[-12.659, 0.816, 5.5], [-9.845, 0.816, 5.5], [-11.252, -1.62, 5.5], [-7.032, 0.816, 5.5], [-8.438, 3.253, 5.5], [-4.218, 0.816, 5.5], [-5.625, 3.253, 5.5], [-1.404, 0.816, 5.5], [-2.811, 3.253, 5.5], [-14.066, -1.62, 5.5], [-15.473, 0.816, 5.5], [-12.661, 0.813, 7.548], [-9.847, 0.813, 7.548], [-11.254, -1.624, 7.548], [-7.034, 0.813, 7.548], [-8.441, 3.249, 7.548], [-4.22, 0.813, 7.548], [-5.627, 3.249, 7.548], [-1.406, 0.813, 7.548], [-2.813, 3.249, 7.548], [-14.068, -1.624, 7.548], [-15.475, 0.813, 7.548], [-14.068, 0.0, 8.507], [-11.254, 0.0, 8.507], [-12.661, 2.437, 8.507], [-8.441, 0.0, 8.507], [-9.848, 2.437, 8.507], [-5.627, 0.0, 8.507], [-7.034, 2.437, 8.507], [-2.813, 0.0, 8.507], [-4.22, 2.437, 8.507], [-15.475, -2.436, 8.507], [-1.406, 2.437, 8.507], [-14.068, 1.624, 9.472], [-11.255, 1.624, 9.472], [-12.662, -0.812, 9.472], [-8.441, 1.624, 9.472], [-9.848, -0.812, 9.472], [-5.627, 1.624, 9.472], [-7.034, -0.812, 9.472], [-2.814, 1.624, 9.472], [-4.22, 4.061, 9.472], [0.0, 1.624, 9.472], [-1.407, 4.061, 9.472], [-14.073, 1.638, 11.469], [-11.258, 1.634, 11.461], [-12.666, -0.803, 11.467], [-8.441, 1.631, 11.465], [-9.85, -0.809, 11.461], [-5.632, 1.634, 11.469], [-7.038, -0.798, 11.468], [-2.817, 1.631, 11.46], [-4.224, 4.071, 11.464], [-0.002, 1.637, 11.467], [-1.408, 4.065, 11.463], [-14.082, 1.649, 13.488], [-11.258, 1.646, 13.468], [-12.668, -0.797, 13.482], [-8.438, 1.64, 13.478], [-9.852, -0.803, 13.469], [-5.639, 1.64, 13.488], [-7.044, -0.783, 13.486], [-2.821, 1.64, 13.468], [-4.225, 4.08, 13.475], [-15.479, -0.784, 13.483], [-1.408, 4.072, 13.475], [-12.663, 0.834, 14.425], [-9.852, 0.829, 14.4], [-11.255, -1.609, 14.422], [-7.045, 0.832, 14.444], [-8.45, 3.269, 14.416], [-4.221, 0.83, 14.426], [-5.632, 3.271, 14.431], [-1.415, 0.833, 14.404], [-2.817, 3.265, 14.41], [-14.077, -1.601, 14.438], [-15.487, 0.835, 14.435], [-14.033, 0.023, 15.492], [-11.263, 0.021, 15.485], [-12.681, 2.439, 15.468], [-8.475, 0.032, 15.501], [-9.843, 2.458, 15.465], [-5.61, 0.003, 15.472], [-7.018, 2.471, 15.511], [-2.804, 0.025, 15.478], [-4.252, 2.447, 15.486], [-15.492, -2.394, 15.516], [-1.43, 2.464, 15.475], [-7.966, 3.655, 17.372], [-5.742, 6.208, 17.317], [-12.447, 3.807, 17.297], [-10.11, 6.091, 17.341], [-16.777, 3.658, 17.363], [-14.603, 6.161, 17.369], [-18.972, 6.154, 17.343], [-7.646, 6.555, 19.522], [-5.429, 4.11, 19.612], [-12.064, 6.511, 19.617], [-9.866, 4.096, 19.507], [-16.488, 6.54, 19.518], [-14.258, 4.107, 19.547], [-18.712, 4.121, 19.557], [-7.729, 3.942, 21.826], [-5.518, 6.379, 21.826], [-12.15, 3.942, 21.826], [-9.939, 6.379, 21.826], [-16.572, 3.942, 21.826], [-14.361, 6.379, 21.826], [-18.782, 6.379, 21.826], [-7.729, 6.379, 24.137], [-5.518, 3.942, 24.137], [-12.15, 6.379, 24.137], [-9.939, 3.942, 24.137], [-16.572, 6.379, 24.137], [-14.361, 3.942, 24.137], [-18.782, 3.942, 24.137]]}, "work_of_adhesion_is_capped": "The calculated work to part is larger than the metal's own work of cohesion, so the work of adhesion is the latter. The work to part is the interface's, and a margin of under about 0.1 J/m² doesn't settle which would break first.", "notes_on_the_results": {"known_limit": "There is no Hubbard U, and no spin unless the metal is a magnet, so the oxide's metal ions at the cut face may be poorly described. ", "warnings": ["By PET-MAD's energies of known phases, these two would react, by 1.48 eV an atom. This is their contact before any new phase has grown."]}, "run_times": ["search of a film's placings with PET-MAD (116 atoms): 120 s on 16 vCPUs (AMD EPYC).", "r²SCAN+rVV10 relaxation of a slab, 5 runs (28 to 116 atoms): 1,725 to 5,865 s each on 16 vCPUs (Intel Xeon).", "r²SCAN+rVV10 relaxation of a slab, 2 runs (88 atoms): 75 to 450 s each on 16 vCPUs (Intel Xeon)."]}